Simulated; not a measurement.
{"material": "amorphous Y₀.₆Si₀.₄O₁.₇ on GaN", "family": "amorphous insulators on GaN and silicon carbide", "design": {"channel": "GaN", "host": "Y", "guest": "Si", "share": 0.4, "nitrogen": 0}, "what": "one periodic stack of amorphous Y₀.₆Si₀.₄O₁.₇ and GaN(0001), with two interfaces", "formula": "Ga120Y24H18N120O77Si16", "method": "Quenched from the melt with the learned potential PET-MAD, and partly relaxed in r²SCAN with the channel's inner planes held. The barriers use this stack's line-up, HSE06 edges for the channel, and dielectric-dependent PBE0 edges for the vibrating glass. The channel is two mirrored halves, whose backs are capped with hydrogen and face each other across a gap.", "check_against_measurements": {"summary": "Barriers for holes were compared with 18 photoemission values from three groups, mostly of simple oxides on GaN. A change of insulator within one group's values was 0.63 eV off, against 1.03 eV for predicting no change, but among the metal oxides alone it was hardly better than predicting no change. Barriers for electrons failed the same check (1.6 eV off, no better than no change), and oxynitrides, the interface's own dipole and the other properties are unchecked.", "properties": {"barrier for holes": {"bar": "missed, with an error in a change of 0.63 eV, where 0.5 was allowed and predicting no change gives 1.03", "least_change_taken_as_resolved": "0.65 eV"}}, "failed": {"barrier for electrons": "an error in a change of 1.63 eV, against a bar of 0.50 and 1.60 for predicting no change"}}, "known_limit": "Against 12 measured cases on GaN and SiC, ten of this method's conduction edges were within about 0.8 eV, as often high as low. MgO's was about 3 eV too low, and that of an oxide of Al and Ti 1.5 eV too high. So a change in the barrier for electrons between insulators was no better than predicting none.", "caveats": ["By our own rule, a cell is partly crystallised if its cations' strongest Bragg peak is over half a perfect crystal's. Glassy ones have 0.15 to 0.4 of it, and some lie between.", "The hybrid's gaps of these glasses can miss those of real films by about 2 eV either way. Silica's is 9.9 eV against a measured 8.9 (Afanas'ev and Stesmans, 2000), and MgO's barriers on GaN are 2.3 eV for holes and 0.1 for electrons, against a measured 1.2 and 2.8 (Supardan and colleagues, 2019)."], "quench_ps": 13.8, "partly_crystallised": false, "strongest_bragg_peak_of_the_cations": 0.207, "barriers_ev": {"electrons": 2.208, "holes": 1.544}, "r2scan_gap_at_one_k_point_ev": 2.32, "largest_force_left_ev_angstrom": 0.142, "structure_from_learned_potential": {"lattice_angstrom": [[9.567, 5.524, 0.0], [-9.567, 5.524, 0.0], [0.0, 0.0, 45.419]], "sites_fractional": [["Ga", 0.0112, 0.5021, 0.6176], ["Ga", 0.1717, 0.8296, 0.6168], ["Ga", 0.003, 0.9936, 0.6187], ["Ga", 0.1746, 0.3378, 0.6176], ["Ga", 0.3443, 0.6683, 0.6188], ["Ga", 0.3354, 0.1586, 0.6169], ["Ga", 0.5021, 0.4962, 0.6198], ["Ga", 0.6758, 0.8413, 0.618], ["Ga", 0.505, 0.9967, 0.6137], ["Ga", 0.6619, 0.3232, 0.6183], ["Ga", 0.8376, 0.6635, 0.6211], ["Ga", 0.8433, 0.1718, 0.6174], ["N", 0.1766, 0.668, 0.6035], ["N", 0.3355, 0.9956, 0.602], ["N", 0.1699, 0.1641, 0.605], ["N", 0.3415, 0.501, 0.6035], ["N", 0.507, 0.8316, 0.6024], ["N", 0.4996, 0.3296, 0.6041], ["N", 0.6718, 0.667, 0.6063], ["N", 0.8431, 0.0034, 0.6035], ["N", 0.6726, 0.1651, 0.603], ["N", 0.8344, 0.4951, 0.6058], ["N", 0.0027, 0.8275, 0.6045], ["N", 0.0078, 0.3361, 0.6027], ["Ga", 0.1683, 0.6667, 0.5606], ["Ga", 0.3331, 0.9994, 0.5596], ["Ga", 0.1667, 0.1663, 0.5612], ["Ga", 0.3347, 0.5003, 0.5608], ["Ga", 0.5006, 0.832, 0.56], ["Ga", 0.5, 0.3334, 0.5609], ["Ga", 0.6674, 0.6665, 0.562], ["Ga", 0.8345, 0.0005, 0.5607], ["Ga", 0.6682, 0.1673, 0.5601], ["Ga", 0.8335, 0.4997, 0.5617], ["Ga", 0.9997, 0.8322, 0.5611], ["Ga", 0.0009, 0.3338, 0.5603], ["N", 0.0, 0.5, 0.5465], ["N", 0.1667, 0.8333, 0.5465], ["N", 0.0, 0.0, 0.5465], ["N", 0.1667, 0.3333, 0.5465], ["N", 0.3333, 0.6667, 0.5465], ["N", 0.3333, 0.1667, 0.5465], ["N", 0.5, 0.5, 0.5465], ["N", 0.6667, 0.8333, 0.5465], ["N", 0.5, 0.0, 0.5465], ["N", 0.6667, 0.3333, 0.5465], ["N", 0.8333, 0.6667, 0.5465], ["N", 0.8333, 0.1667, 0.5465], ["Ga", 0.0, 0.5, 0.5034], ["Ga", 0.1667, 0.8333, 0.5034], ["Ga", 0.0, 0.0, 0.5034], ["Ga", 0.1667, 0.3333, 0.5034], ["Ga", 0.3333, 0.6667, 0.5034], ["Ga", 0.3333, 0.1667, 0.5034], ["Ga", 0.5, 0.5, 0.5034], ["Ga", 0.6667, 0.8333, 0.5034], ["Ga", 0.5, 0.0, 0.5034], ["Ga", 0.6667, 0.3333, 0.5034], ["Ga", 0.8333, 0.6667, 0.5034], ["Ga", 0.8333, 0.1667, 0.5034], ["N", 0.1667, 0.6667, 0.4893], ["N", 0.3333, 1.0, 0.4893], ["N", 0.1667, 0.1667, 0.4893], ["N", 0.3333, 0.5, 0.4893], ["N", 0.5, 0.8333, 0.4893], ["N", 0.5, 0.3333, 0.4893], ["N", 0.6667, 0.6667, 0.4893], ["N", 0.8333, 1.0, 0.4893], ["N", 0.6667, 0.1667, 0.4893], ["N", 0.8333, 0.5, 0.4893], ["N", 0.0, 0.8333, 0.4893], ["N", 1.0, 0.3333, 0.4893], ["Ga", 0.1667, 0.6667, 0.4462], ["Ga", 0.3333, 1.0, 0.4462], ["Ga", 0.1667, 0.1667, 0.4462], ["Ga", 0.3333, 0.5, 0.4462], ["Ga", 0.5, 0.8333, 0.4462], ["Ga", 0.5, 0.3333, 0.4462], ["Ga", 0.6667, 0.6667, 0.4462], ["Ga", 0.8333, 1.0, 0.4462], ["Ga", 0.6667, 0.1667, 0.4462], ["Ga", 0.8333, 0.5, 0.4462], ["Ga", 0.0, 0.8333, 0.4462], ["Ga", 1.0, 0.3333, 0.4462], ["N", 0.0, 0.5, 0.4321], ["N", 0.1667, 0.8333, 0.4321], ["N", 0.0, 0.0, 0.4321], ["N", 0.1667, 0.3333, 0.4321], ["N", 0.3333, 0.6667, 0.4321], ["N", 0.3333, 0.1667, 0.4321], ["N", 0.5, 0.5, 0.4321], ["N", 0.6667, 0.8333, 0.4321], ["N", 0.5, 0.0, 0.4321], ["N", 0.6667, 0.3333, 0.4321], ["N", 0.8333, 0.6667, 0.4321], ["N", 0.8333, 0.1667, 0.4321], ["Ga", 0.0, 0.5, 0.389], ["Ga", 0.1667, 0.8333, 0.389], ["Ga", 0.0, 0.0, 0.389], ["Ga", 0.1667, 0.3333, 0.389], ["Ga", 0.3333, 0.6667, 0.389], ["Ga", 0.3333, 0.1667, 0.389], ["Ga", 0.5, 0.5, 0.389], ["Ga", 0.6667, 0.8333, 0.389], ["Ga", 0.5, 0.0, 0.389], ["Ga", 0.6667, 0.3333, 0.389], ["Ga", 0.8333, 0.6667, 0.389], ["Ga", 0.8333, 0.1667, 0.389], ["N", 0.1667, 0.6667, 0.3749], ["N", 0.3333, 1.0, 0.3749], ["N", 0.1667, 0.1667, 0.3749], ["N", 0.3333, 0.5, 0.3749], ["N", 0.5, 0.8333, 0.3749], ["N", 0.5, 0.3333, 0.3749], ["N", 0.6667, 0.6667, 0.3749], ["N", 0.8333, 1.0, 0.3749], ["N", 0.6667, 0.1667, 0.3749], ["N", 0.8333, 0.5, 0.3749], ["N", 0.0, 0.8333, 0.3749], ["N", 1.0, 0.3333, 0.3749], ["H", 0.3333, 1.0, 0.3525], ["H", 0.1667, 0.1667, 0.3525], ["H", 0.3333, 0.5, 0.3525], ["H", 0.5, 0.8333, 0.3525], ["H", 0.6667, 0.6667, 0.3525], ["H", 0.6667, 0.1667, 0.3525], ["H", 0.8333, 0.5, 0.3525], ["H", 0.0, 0.8333, 0.3525], ["H", 1.0, 0.3333, 0.3525], ["Ga", 0.9987, 0.5022, 0.0008], ["Ga", 0.1619, 0.8309, 0.0024], ["Ga", 0.9948, 0.996, 0.0002], ["Ga", 0.1557, 0.3287, 0.9987], ["Ga", 0.3273, 0.665, 0.0027], ["Ga", 0.3293, 0.1678, 0.0004], ["Ga", 0.4985, 0.4991, 0.9988], ["Ga", 0.657, 0.8287, 0.998], ["Ga", 0.4973, 0.9985, 0.0027], ["Ga", 0.6598, 0.3264, 0.0008], ["Ga", 0.8281, 0.6647, 0.9996], ["Ga", 0.823, 0.1643, 0.9972], ["N", 0.1628, 0.6668, 0.0162], ["N", 0.3291, 0.0008, 0.0138], ["N", 0.1606, 0.1637, 0.0136], ["N", 0.3283, 0.495, 0.0124], ["N", 0.4962, 0.8305, 0.0159], ["N", 0.4954, 0.3324, 0.0148], ["N", 0.6622, 0.666, 0.0131], ["N", 0.8268, 0.9974, 0.0114], ["N", 0.6623, 0.1642, 0.0154], ["N", 0.8266, 0.4971, 0.0131], ["N", 0.9938, 0.8308, 0.0152], ["N", 0.9911, 0.3299, 0.0139], ["Ga", 0.1661, 0.6665, 0.0583], ["Ga", 0.333, 0.0006, 0.0573], ["Ga", 0.1659, 0.1664, 0.0569], ["Ga", 0.3328, 0.4985, 0.0565], ["Ga", 0.5004, 0.833, 0.0579], ["Ga", 0.4997, 0.3335, 0.0573], ["Ga", 0.6662, 0.6669, 0.0565], ["Ga", 0.832, 0.9999, 0.0559], ["Ga", 0.6673, 0.1669, 0.0576], ["Ga", 0.8326, 0.4999, 0.0567], ["Ga", 0.9988, 0.8331, 0.0576], ["Ga", 0.9986, 0.3324, 0.0566], ["N", 0.0, 0.5, 0.0713], ["N", 0.1667, 0.8333, 0.0713], ["N", 0.0, 0.0, 0.0713], ["N", 0.1667, 0.3333, 0.0713], ["N", 0.3333, 0.6667, 0.0713], ["N", 0.3333, 0.1667, 0.0713], ["N", 0.5, 0.5, 0.0713], ["N", 0.6667, 0.8333, 0.0713], ["N", 0.5, 0.0, 0.0713], ["N", 0.6667, 0.3333, 0.0713], ["N", 0.8333, 0.6667, 0.0713], ["N", 0.8333, 0.1667, 0.0713], ["Ga", 0.0, 0.5, 0.1144], ["Ga", 0.1667, 0.8333, 0.1144], ["Ga", 0.0, 0.0, 0.1144], ["Ga", 0.1667, 0.3333, 0.1144], ["Ga", 0.3333, 0.6667, 0.1144], ["Ga", 0.3333, 0.1667, 0.1144], ["Ga", 0.5, 0.5, 0.1144], ["Ga", 0.6667, 0.8333, 0.1144], ["Ga", 0.5, 0.0, 0.1144], ["Ga", 0.6667, 0.3333, 0.1144], ["Ga", 0.8333, 0.6667, 0.1144], ["Ga", 0.8333, 0.1667, 0.1144], ["N", 0.1667, 0.6667, 0.1285], ["N", 0.3333, 1.0, 0.1285], ["N", 0.1667, 0.1667, 0.1285], ["N", 0.3333, 0.5, 0.1285], ["N", 0.5, 0.8333, 0.1285], ["N", 0.5, 0.3333, 0.1285], ["N", 0.6667, 0.6667, 0.1285], ["N", 0.8333, 1.0, 0.1285], ["N", 0.6667, 0.1667, 0.1285], ["N", 0.8333, 0.5, 0.1285], ["N", 0.0, 0.8333, 0.1285], ["N", 1.0, 0.3333, 0.1285], ["Ga", 0.1667, 0.6667, 0.1715], ["Ga", 0.3333, 1.0, 0.1715], ["Ga", 0.1667, 0.1667, 0.1715], ["Ga", 0.3333, 0.5, 0.1715], ["Ga", 0.5, 0.8333, 0.1715], ["Ga", 0.5, 0.3333, 0.1715], ["Ga", 0.6667, 0.6667, 0.1715], ["Ga", 0.8333, 1.0, 0.1715], ["Ga", 0.6667, 0.1667, 0.1715], ["Ga", 0.8333, 0.5, 0.1715], ["Ga", 0.0, 0.8333, 0.1715], ["Ga", 1.0, 0.3333, 0.1715], ["N", 0.0, 0.5, 0.1856], ["N", 0.1667, 0.8333, 0.1856], ["N", 0.0, 0.0, 0.1856], ["N", 0.1667, 0.3333, 0.1856], ["N", 0.3333, 0.6667, 0.1856], ["N", 0.3333, 0.1667, 0.1856], ["N", 0.5, 0.5, 0.1856], ["N", 0.6667, 0.8333, 0.1856], ["N", 0.5, 0.0, 0.1856], ["N", 0.6667, 0.3333, 0.1856], ["N", 0.8333, 0.6667, 0.1856], ["N", 0.8333, 0.1667, 0.1856], ["Ga", 0.0, 0.5, 0.2287], ["Ga", 0.1667, 0.8333, 0.2287], ["Ga", 0.0, 0.0, 0.2287], ["Ga", 0.1667, 0.3333, 0.2287], ["Ga", 0.3333, 0.6667, 0.2287], ["Ga", 0.3333, 0.1667, 0.2287], ["Ga", 0.5, 0.5, 0.2287], ["Ga", 0.6667, 0.8333, 0.2287], ["Ga", 0.5, 0.0, 0.2287], ["Ga", 0.6667, 0.3333, 0.2287], ["Ga", 0.8333, 0.6667, 0.2287], ["Ga", 0.8333, 0.1667, 0.2287], ["N", 0.1667, 0.6667, 0.2428], ["N", 0.3333, 1.0, 0.2428], ["N", 0.1667, 0.1667, 0.2428], ["N", 0.3333, 0.5, 0.2428], ["N", 0.5, 0.8333, 0.2428], ["N", 0.5, 0.3333, 0.2428], ["N", 0.6667, 0.6667, 0.2428], ["N", 0.8333, 1.0, 0.2428], ["N", 0.6667, 0.1667, 0.2428], ["N", 0.8333, 0.5, 0.2428], ["N", 0.0, 0.8333, 0.2428], ["N", 1.0, 0.3333, 0.2428], ["H", 0.3333, 1.0, 0.2653], ["H", 0.1667, 0.1667, 0.2653], ["H", 0.3333, 0.5, 0.2653], ["H", 0.5, 0.8333, 0.2653], ["H", 0.6667, 0.6667, 0.2653], ["H", 0.6667, 0.1667, 0.2653], ["H", 0.8333, 0.5, 0.2653], ["H", 0.0, 0.8333, 0.2653], ["H", 1.0, 0.3333, 0.2653], ["O", 0.6831, 0.875, 0.658], ["O", 0.1561, 0.6558, 0.7249], ["O", 0.2265, 0.6605, 0.8234], ["Si", 0.035, 0.8875, 0.7709], ["O", 0.7811, 0.5477, 0.8882], ["Y", 0.3202, 0.2187, 0.7903], ["O", 0.2065, 0.0523, 0.8938], ["O", 0.5094, 0.1264, 0.8774], ["Si", 0.4996, 0.3291, 0.9475], ["O", 0.7207, 0.5256, 0.7669], ["O", 0.341, 0.205, 0.9587], ["O", 0.0045, 0.5265, 0.9008], ["Si", 0.9956, 0.8241, 0.9478], ["O", 0.7909, 0.1726, 0.9576], ["Si", 0.3537, 0.9804, 0.67], ["O", 0.8577, 0.1862, 0.6578], ["Si", 0.6966, 0.8839, 0.8782], ["O", 0.8686, 0.4316, 0.8476], ["Y", 0.2509, 0.8683, 0.8096], ["O", 0.6593, 0.4115, 0.7125], ["Y", 0.0221, 0.8276, 0.6885], ["O", 0.7857, 0.3006, 0.8985], ["O", 0.4799, 0.4426, 0.7997], ["O", 0.1463, 0.3405, 0.7192], ["O", 0.0338, 0.5206, 0.6577], ["O", 0.3302, 0.7002, 0.9629], ["O", 0.8081, 0.8325, 0.8842], ["Y", 0.7893, 0.9107, 0.7456], ["O", 0.5982, 0.8749, 0.7164], ["O", 0.6052, 0.8052, 0.9581], ["O", 0.395, 0.1144, 0.8267], ["O", 0.4883, 0.9841, 0.6544], ["O", 0.1793, 0.3493, 0.6577], ["Y", 0.8262, 0.1957, 0.8585], ["Si", 0.7386, 0.5512, 0.7322], ["Si", 0.1991, 0.4038, 0.8928], ["O", 0.0447, 0.2687, 0.9003], ["O", 0.4408, 0.6257, 0.8257], ["O", 0.4356, 0.8486, 0.916], ["Si", 0.5422, 0.5482, 0.8275], ["O", 0.1357, 0.1958, 0.7625], ["Y", 0.6776, 0.0384, 0.6839], ["O", 0.5267, 0.4814, 0.9584], ["O", 0.1987, 0.4324, 0.8577], ["O", 0.6236, 0.7829, 0.7757], ["Y", 0.8552, 0.5392, 0.8033], ["Y", 0.9607, 0.2575, 0.7533], ["O", 0.2518, 0.5549, 0.907], ["Si", 0.859, 0.4621, 0.883], ["Y", 0.169, 0.6872, 0.9286], ["Y", 0.8336, 0.4495, 0.6781], ["O", 0.8491, 0.6977, 0.9592], ["O", 0.2188, 0.1623, 0.7048], ["Si", 0.0013, 0.5418, 0.7357], ["Si", 0.2944, 0.5838, 0.8053], ["O", 0.0049, 0.9747, 0.6598], ["O", 0.1141, 0.2963, 0.9595], ["Si", 0.1288, 0.8871, 0.8841], ["Y", 0.9569, 0.3443, 0.935], ["O", 0.9058, 0.6109, 0.7225], ["Si", 0.1472, 0.3116, 0.8319], ["Y", 0.386, 0.8027, 0.7362], ["O", 0.0101, 0.9744, 0.958], ["Y", 0.3867, 0.2416, 0.8716], ["Y", 0.031, 0.1648, 0.6808], ["Y", 0.1976, 0.5198, 0.6871], ["O", 0.513, 0.4711, 0.8592], ["O", 0.9434, 0.4011, 0.7155], ["O", 0.7852, 0.082, 0.7725], ["O", 0.7143, 0.0241, 0.8942], ["O", 0.0176, 0.7466, 0.789], ["O", 0.3, 0.3434, 0.9017], ["O", 0.965, 0.4778, 0.7689], ["O", 0.3776, 0.9738, 0.7046], ["O", 0.0669, 0.8672, 0.851], ["Si", 0.5048, 0.0787, 0.8437], ["O", 0.2201, 0.8096, 0.8846], ["O", 0.1992, 0.9942, 0.7786], ["O", 0.394, 0.6059, 0.7168], ["O", 0.0254, 0.5264, 0.9614], ["O", 0.8593, 0.6585, 0.6623], ["O", 0.1899, 0.4128, 0.803], ["O", 0.5036, 0.4823, 0.661], ["O", 0.6557, 0.1482, 0.8279], ["O", 0.9867, 0.1982, 0.8326], ["O", 0.3879, 0.3416, 0.7422], ["O", 0.714, 0.6408, 0.8247], ["Y", 0.554, 0.6862, 0.6835], ["O", 0.6877, 0.6624, 0.7232], ["Y", 0.6265, 0.5873, 0.901], ["Y", 0.877, 0.8588, 0.8341], ["O", 0.3348, 0.6269, 0.772], ["O", 0.9922, 0.8785, 0.7361], ["O", 0.2408, 0.2374, 0.8336], ["O", 0.4159, 0.9084, 0.7784], ["O", 0.8741, 0.0997, 0.7156], ["Y", 0.4975, 0.5756, 0.7572], ["Si", 0.2235, 0.2585, 0.732], ["Si", 0.4751, 0.827, 0.9489], ["O", 0.1348, 0.8264, 0.9618], ["O", 0.35, 0.1208, 0.6578], ["O", 0.6401, 0.2999, 0.6589], ["O", 0.4408, 0.9106, 0.8403], ["O", 0.3681, 0.6665, 0.6587], ["O", 0.6107, 0.2867, 0.9611], ["Y", 0.1489, 0.1638, 0.9299], ["O", 0.2002, 0.8508, 0.6592], ["O", 0.0219, 0.8103, 0.913], ["Y", 0.6073, 0.116, 0.9219], ["O", 0.5513, 0.7366, 0.8825], ["Y", 0.6113, 0.9444, 0.8002], ["Y", 0.4605, 0.3037, 0.6875], ["Y", 0.3511, 0.7177, 0.8692], ["O", 0.5233, 0.3335, 0.9127], ["O", 0.7274, 0.9379, 0.8431], ["O", 0.9262, 0.9221, 0.7877], ["O", 0.5011, 0.978, 0.9626]]}, "structure_after_r2scan": {"lattice_angstrom": [[9.567, 5.524, 0.0], [-9.567, 5.524, 0.0], [0.0, 0.0, 45.419]], "sites_fractional": [["Ga", 0.0101, 0.5013, 0.6175], ["Ga", 0.172, 0.8301, 0.6171], ["Ga", 0.0026, 0.9935, 0.6188], ["Ga", 0.1737, 0.3378, 0.6176], ["Ga", 0.3435, 0.6673, 0.6186], ["Ga", 0.3357, 0.1598, 0.6168], ["Ga", 0.502, 0.496, 0.6199], ["Ga", 0.6745, 0.8403, 0.618], ["Ga", 0.5042, 0.9964, 0.6135], ["Ga", 0.6625, 0.3232, 0.6184], ["Ga", 0.8382, 0.6642, 0.6209], ["Ga", 0.8424, 0.1701, 0.617], ["N", 0.176, 0.668, 0.6036], ["N", 0.3351, 0.996, 0.602], ["N", 0.1696, 0.164, 0.605], ["N", 0.3412, 0.5004, 0.6034], ["N", 0.5062, 0.8313, 0.6022], ["N", 0.5002, 0.3298, 0.6041], ["N", 0.6717, 0.6667, 0.6062], ["N", 0.8422, 0.0019, 0.6033], ["N", 0.6719, 0.1647, 0.6028], ["N", 0.8342, 0.4953, 0.6056], ["N", 0.0037, 0.8283, 0.6044], ["N", 0.007, 0.3355, 0.6026], ["Ga", 0.1684, 0.6669, 0.5607], ["Ga", 0.3329, 0.9994, 0.5596], ["Ga", 0.1666, 0.1664, 0.5613], ["Ga", 0.3346, 0.5003, 0.5609], ["Ga", 0.5004, 0.8319, 0.5601], ["Ga", 0.5001, 0.3335, 0.5609], ["Ga", 0.6673, 0.6665, 0.562], ["Ga", 0.8345, 0.0003, 0.5607], ["Ga", 0.6681, 0.1674, 0.5602], ["Ga", 0.8334, 0.4996, 0.5618], ["Ga", 0.9999, 0.8324, 0.5611], ["Ga", 0.001, 0.3338, 0.5604], ["N", 0.0, 0.5, 0.5465], ["N", 0.1667, 0.8333, 0.5465], ["N", 0.0, 0.0, 0.5465], ["N", 0.1667, 0.3333, 0.5465], ["N", 0.3333, 0.6667, 0.5465], ["N", 0.3333, 0.1667, 0.5465], ["N", 0.5, 0.5, 0.5465], ["N", 0.6667, 0.8333, 0.5465], ["N", 0.5, 0.0, 0.5465], ["N", 0.6667, 0.3333, 0.5465], ["N", 0.8333, 0.6667, 0.5465], ["N", 0.8333, 0.1667, 0.5465], ["Ga", 0.0, 0.5, 0.5034], ["Ga", 0.1667, 0.8333, 0.5034], ["Ga", 0.0, 0.0, 0.5034], ["Ga", 0.1667, 0.3333, 0.5034], ["Ga", 0.3333, 0.6667, 0.5034], ["Ga", 0.3333, 0.1667, 0.5034], ["Ga", 0.5, 0.5, 0.5034], ["Ga", 0.6667, 0.8333, 0.5034], ["Ga", 0.5, 0.0, 0.5034], ["Ga", 0.6667, 0.3333, 0.5034], ["Ga", 0.8333, 0.6667, 0.5034], ["Ga", 0.8333, 0.1667, 0.5034], ["N", 0.1667, 0.6667, 0.4893], ["N", 0.3333, 1.0, 0.4893], ["N", 0.1667, 0.1667, 0.4893], ["N", 0.3333, 0.5, 0.4893], ["N", 0.5, 0.8333, 0.4893], ["N", 0.5, 0.3333, 0.4893], ["N", 0.6667, 0.6667, 0.4893], ["N", 0.8333, 1.0, 0.4893], ["N", 0.6667, 0.1667, 0.4893], ["N", 0.8333, 0.5, 0.4893], ["N", 0.0, 0.8333, 0.4893], ["N", 1.0, 0.3333, 0.4893], ["Ga", 0.1667, 0.6667, 0.4462], ["Ga", 0.3333, 1.0, 0.4462], ["Ga", 0.1667, 0.1667, 0.4462], ["Ga", 0.3333, 0.5, 0.4462], ["Ga", 0.5, 0.8333, 0.4462], ["Ga", 0.5, 0.3333, 0.4462], ["Ga", 0.6667, 0.6667, 0.4462], ["Ga", 0.8333, 1.0, 0.4462], ["Ga", 0.6667, 0.1667, 0.4462], ["Ga", 0.8333, 0.5, 0.4462], ["Ga", 0.0, 0.8333, 0.4462], ["Ga", 1.0, 0.3333, 0.4462], ["N", 0.0, 0.5, 0.4321], ["N", 0.1667, 0.8333, 0.4321], ["N", 0.0, 0.0, 0.4321], ["N", 0.1667, 0.3333, 0.4321], ["N", 0.3333, 0.6667, 0.4321], ["N", 0.3333, 0.1667, 0.4321], ["N", 0.5, 0.5, 0.4321], ["N", 0.6667, 0.8333, 0.4321], ["N", 0.5, 0.0, 0.4321], ["N", 0.6667, 0.3333, 0.4321], ["N", 0.8333, 0.6667, 0.4321], ["N", 0.8333, 0.1667, 0.4321], ["Ga", 0.0, 0.5, 0.389], ["Ga", 0.1667, 0.8333, 0.389], ["Ga", 0.0, 0.0, 0.389], ["Ga", 0.1667, 0.3333, 0.389], ["Ga", 0.3333, 0.6667, 0.389], ["Ga", 0.3333, 0.1667, 0.389], ["Ga", 0.5, 0.5, 0.389], ["Ga", 0.6667, 0.8333, 0.389], ["Ga", 0.5, 0.0, 0.389], ["Ga", 0.6667, 0.3333, 0.389], ["Ga", 0.8333, 0.6667, 0.389], ["Ga", 0.8333, 0.1667, 0.389], ["N", 0.1667, 0.6667, 0.3749], ["N", 0.3333, 1.0, 0.3749], ["N", 0.1667, 0.1667, 0.3749], ["N", 0.3333, 0.5, 0.3749], ["N", 0.5, 0.8333, 0.3749], ["N", 0.5, 0.3333, 0.3749], ["N", 0.6667, 0.6667, 0.3749], ["N", 0.8333, 1.0, 0.3749], ["N", 0.6667, 0.1667, 0.3749], ["N", 0.8333, 0.5, 0.3749], ["N", 0.0, 0.8333, 0.3749], ["N", 1.0, 0.3333, 0.3749], ["H", 0.3333, 1.0, 0.3525], ["H", 0.1667, 0.1667, 0.3525], ["H", 0.3333, 0.5, 0.3525], ["H", 0.5, 0.8333, 0.3525], ["H", 0.6667, 0.6667, 0.3525], ["H", 0.6667, 0.1667, 0.3525], ["H", 0.8333, 0.5, 0.3525], ["H", 0.0, 0.8333, 0.3525], ["H", 1.0, 0.3333, 0.3525], ["Ga", 0.9997, 0.5059, 0.0006], ["Ga", 0.1623, 0.8344, 0.0022], ["Ga", 0.9954, 0.9993, 0.0002], ["Ga", 0.1557, 0.332, 0.9983], ["Ga", 0.328, 0.6685, 0.0024], ["Ga", 0.33, 0.1714, 0.9999], ["Ga", 0.4986, 0.5024, 0.9993], ["Ga", 0.6582, 0.8324, 0.998], ["Ga", 0.4978, 0.0015, 0.0026], ["Ga", 0.6596, 0.3292, 0.0004], ["Ga", 0.8284, 0.6677, 0.9991], ["Ga", 0.8237, 0.1684, 0.9969], ["N", 0.1642, 0.6706, 0.016], ["N", 0.3297, 0.0043, 0.0137], ["N", 0.1616, 0.1669, 0.0133], ["N", 0.3281, 0.4982, 0.0125], ["N", 0.4974, 0.8338, 0.0158], ["N", 0.4957, 0.3352, 0.0147], ["N", 0.6634, 0.6695, 0.0131], ["N", 0.8278, 0.001, 0.0114], ["N", 0.6629, 0.1677, 0.0152], ["N", 0.8268, 0.5, 0.0129], ["N", 0.9942, 0.8337, 0.015], ["N", 0.9917, 0.3333, 0.0138], ["Ga", 0.1663, 0.6669, 0.0581], ["Ga", 0.3331, 0.001, 0.0572], ["Ga", 0.1661, 0.1669, 0.0567], ["Ga", 0.3325, 0.499, 0.0564], ["Ga", 0.5004, 0.8334, 0.0578], ["Ga", 0.4997, 0.3337, 0.0572], ["Ga", 0.6664, 0.6674, 0.0565], ["Ga", 0.832, 0.0004, 0.0559], ["Ga", 0.6673, 0.1674, 0.0575], ["Ga", 0.8324, 0.5001, 0.0565], ["Ga", 0.9987, 0.8332, 0.0575], ["Ga", 0.9985, 0.3328, 0.0565], ["N", 0.0, 0.5, 0.0713], ["N", 0.1667, 0.8333, 0.0713], ["N", 0.0, 0.0, 0.0713], ["N", 0.1667, 0.3333, 0.0713], ["N", 0.3333, 0.6667, 0.0713], ["N", 0.3333, 0.1667, 0.0713], ["N", 0.5, 0.5, 0.0713], ["N", 0.6667, 0.8333, 0.0713], ["N", 0.5, 0.0, 0.0713], ["N", 0.6667, 0.3333, 0.0713], ["N", 0.8333, 0.6667, 0.0713], ["N", 0.8333, 0.1667, 0.0713], ["Ga", 0.0, 0.5, 0.1144], ["Ga", 0.1667, 0.8333, 0.1144], ["Ga", 0.0, 0.0, 0.1144], ["Ga", 0.1667, 0.3333, 0.1144], ["Ga", 0.3333, 0.6667, 0.1144], ["Ga", 0.3333, 0.1667, 0.1144], ["Ga", 0.5, 0.5, 0.1144], ["Ga", 0.6667, 0.8333, 0.1144], ["Ga", 0.5, 0.0, 0.1144], ["Ga", 0.6667, 0.3333, 0.1144], ["Ga", 0.8333, 0.6667, 0.1144], ["Ga", 0.8333, 0.1667, 0.1144], ["N", 0.1667, 0.6667, 0.1285], ["N", 0.3333, 1.0, 0.1285], ["N", 0.1667, 0.1667, 0.1285], ["N", 0.3333, 0.5, 0.1285], ["N", 0.5, 0.8333, 0.1285], ["N", 0.5, 0.3333, 0.1285], ["N", 0.6667, 0.6667, 0.1285], ["N", 0.8333, 1.0, 0.1285], ["N", 0.6667, 0.1667, 0.1285], ["N", 0.8333, 0.5, 0.1285], ["N", 0.0, 0.8333, 0.1285], ["N", 1.0, 0.3333, 0.1285], ["Ga", 0.1667, 0.6667, 0.1715], ["Ga", 0.3333, 1.0, 0.1715], ["Ga", 0.1667, 0.1667, 0.1715], ["Ga", 0.3333, 0.5, 0.1715], ["Ga", 0.5, 0.8333, 0.1715], ["Ga", 0.5, 0.3333, 0.1715], ["Ga", 0.6667, 0.6667, 0.1715], ["Ga", 0.8333, 1.0, 0.1715], ["Ga", 0.6667, 0.1667, 0.1715], ["Ga", 0.8333, 0.5, 0.1715], ["Ga", 0.0, 0.8333, 0.1715], ["Ga", 1.0, 0.3333, 0.1715], ["N", 0.0, 0.5, 0.1856], ["N", 0.1667, 0.8333, 0.1856], ["N", 0.0, 0.0, 0.1856], ["N", 0.1667, 0.3333, 0.1856], ["N", 0.3333, 0.6667, 0.1856], ["N", 0.3333, 0.1667, 0.1856], ["N", 0.5, 0.5, 0.1856], ["N", 0.6667, 0.8333, 0.1856], ["N", 0.5, 0.0, 0.1856], ["N", 0.6667, 0.3333, 0.1856], ["N", 0.8333, 0.6667, 0.1856], ["N", 0.8333, 0.1667, 0.1856], ["Ga", 0.0, 0.5, 0.2287], ["Ga", 0.1667, 0.8333, 0.2287], ["Ga", 0.0, 0.0, 0.2287], ["Ga", 0.1667, 0.3333, 0.2287], ["Ga", 0.3333, 0.6667, 0.2287], ["Ga", 0.3333, 0.1667, 0.2287], ["Ga", 0.5, 0.5, 0.2287], ["Ga", 0.6667, 0.8333, 0.2287], ["Ga", 0.5, 0.0, 0.2287], ["Ga", 0.6667, 0.3333, 0.2287], ["Ga", 0.8333, 0.6667, 0.2287], ["Ga", 0.8333, 0.1667, 0.2287], ["N", 0.1667, 0.6667, 0.2428], ["N", 0.3333, 1.0, 0.2428], ["N", 0.1667, 0.1667, 0.2428], ["N", 0.3333, 0.5, 0.2428], ["N", 0.5, 0.8333, 0.2428], ["N", 0.5, 0.3333, 0.2428], ["N", 0.6667, 0.6667, 0.2428], ["N", 0.8333, 1.0, 0.2428], ["N", 0.6667, 0.1667, 0.2428], ["N", 0.8333, 0.5, 0.2428], ["N", 0.0, 0.8333, 0.2428], ["N", 1.0, 0.3333, 0.2428], ["H", 0.3333, 1.0, 0.2653], ["H", 0.1667, 0.1667, 0.2653], ["H", 0.3333, 0.5, 0.2653], ["H", 0.5, 0.8333, 0.2653], ["H", 0.6667, 0.6667, 0.2653], ["H", 0.6667, 0.1667, 0.2653], ["H", 0.8333, 0.5, 0.2653], ["H", 0.0, 0.8333, 0.2653], ["H", 1.0, 0.3333, 0.2653], ["O", 0.68, 0.8729, 0.6579], ["O", 0.1565, 0.6665, 0.7244], ["O", 0.2271, 0.6704, 0.8237], ["Si", 0.0348, 0.8955, 0.7713], ["O", 0.7851, 0.5596, 0.8868], ["Y", 0.3225, 0.2265, 0.7904], ["O", 0.2086, 0.0621, 0.8935], ["O", 0.5126, 0.1379, 0.8777], ["Si", 0.4992, 0.3377, 0.9471], ["O", 0.723, 0.525, 0.7676], ["O", 0.341, 0.2113, 0.9581], ["O", 0.0066, 0.5376, 0.9012], ["Si", 0.9971, 0.8307, 0.9476], ["O", 0.7926, 0.1811, 0.9574], ["Si", 0.3547, 0.9843, 0.67], ["O", 0.8559, 0.1815, 0.6572], ["Si", 0.7012, 0.8951, 0.8781], ["O", 0.8738, 0.4404, 0.8477], ["Y", 0.2526, 0.8786, 0.8102], ["O", 0.6582, 0.4136, 0.7129], ["Y", 0.0223, 0.8318, 0.6891], ["O", 0.7869, 0.312, 0.8985], ["O", 0.479, 0.4518, 0.7997], ["O", 0.1463, 0.3424, 0.7186], ["O", 0.0306, 0.519, 0.6574], ["O", 0.3346, 0.707, 0.9627], ["O", 0.8142, 0.8458, 0.8841], ["Y", 0.7877, 0.9154, 0.7456], ["O", 0.5974, 0.8762, 0.716], ["O", 0.6107, 0.8159, 0.9579], ["O", 0.3978, 0.1244, 0.8269], ["O", 0.4872, 0.9848, 0.6541], ["O", 0.1774, 0.3511, 0.6575], ["Y", 0.8289, 0.2054, 0.8588], ["Si", 0.7364, 0.5521, 0.733], ["Si", 0.1997, 0.4117, 0.8924], ["O", 0.0434, 0.2777, 0.8994], ["O", 0.4426, 0.637, 0.8254], ["O", 0.4401, 0.8556, 0.9158], ["Si", 0.5427, 0.5584, 0.8274], ["O", 0.1368, 0.2025, 0.7627], ["Y", 0.6761, 0.0381, 0.6838], ["O", 0.5249, 0.4881, 0.9589], ["O", 0.2014, 0.4409, 0.8574], ["O", 0.6184, 0.7904, 0.7749], ["Y", 0.8598, 0.5451, 0.8036], ["Y", 0.962, 0.2632, 0.7532], ["O", 0.2537, 0.5628, 0.9067], ["Si", 0.8626, 0.4727, 0.8829], ["Y", 0.1732, 0.6962, 0.9286], ["Y", 0.8336, 0.4551, 0.6786], ["O", 0.851, 0.702, 0.9587], ["O", 0.2176, 0.1627, 0.7052], ["Si", 0.0037, 0.5499, 0.7357], ["Si", 0.295, 0.594, 0.8055], ["O", 0.0054, 0.9772, 0.6598], ["O", 0.1134, 0.3015, 0.9592], ["Si", 0.132, 0.897, 0.8842], ["Y", 0.9586, 0.3531, 0.9349], ["O", 0.9036, 0.6144, 0.7226], ["Si", 0.1484, 0.3206, 0.8315], ["Y", 0.3881, 0.8101, 0.7368], ["O", 0.0101, 0.9798, 0.958], ["Y", 0.3881, 0.2522, 0.8715], ["Y", 0.03, 0.1667, 0.681], ["Y", 0.1956, 0.5224, 0.6871], ["O", 0.5138, 0.4817, 0.8591], ["O", 0.9484, 0.4097, 0.7153], ["O", 0.7837, 0.0884, 0.7716], ["O", 0.7182, 0.0346, 0.8942], ["O", 0.0172, 0.7556, 0.7897], ["O", 0.2969, 0.3477, 0.9015], ["O", 0.9695, 0.4865, 0.7688], ["O", 0.3828, 0.9822, 0.7045], ["O", 0.0707, 0.8767, 0.8509], ["Si", 0.508, 0.0895, 0.8441], ["O", 0.2241, 0.8206, 0.885], ["O", 0.1994, 0.0019, 0.7787], ["O", 0.3903, 0.6098, 0.7168], ["O", 0.0294, 0.5341, 0.9615], ["O", 0.8627, 0.6628, 0.6619], ["O", 0.1928, 0.423, 0.8028], ["O", 0.5033, 0.4825, 0.661], ["O", 0.6582, 0.1591, 0.828], ["O", 0.9866, 0.2109, 0.8315], ["O", 0.3884, 0.3474, 0.7417], ["O", 0.7134, 0.6521, 0.8242], ["Y", 0.5512, 0.6855, 0.6839], ["O", 0.6839, 0.6622, 0.724], ["Y", 0.6316, 0.5988, 0.9005], ["Y", 0.8802, 0.8669, 0.8341], ["O", 0.3327, 0.6357, 0.772], ["O", 0.9913, 0.8824, 0.7365], ["O", 0.2398, 0.2439, 0.8333], ["O", 0.4165, 0.9173, 0.7786], ["O", 0.8729, 0.1031, 0.7155], ["Y", 0.4924, 0.5812, 0.7572], ["Si", 0.2234, 0.2616, 0.7321], ["Si", 0.4791, 0.8351, 0.9489], ["O", 0.1363, 0.8329, 0.9616], ["O", 0.3513, 0.1243, 0.6576], ["O", 0.6423, 0.3024, 0.659], ["O", 0.4447, 0.9217, 0.8405], ["O", 0.3669, 0.6657, 0.6583], ["O", 0.6109, 0.2946, 0.9604], ["Y", 0.1468, 0.1693, 0.9295], ["O", 0.2005, 0.854, 0.6595], ["O", 0.0239, 0.8205, 0.9128], ["Y", 0.6107, 0.1252, 0.9222], ["O", 0.5564, 0.7473, 0.8822], ["Y", 0.6123, 0.9538, 0.8003], ["Y", 0.4603, 0.305, 0.6881], ["Y", 0.3551, 0.7286, 0.8694], ["O", 0.5247, 0.3481, 0.9124], ["O", 0.7317, 0.9487, 0.8431], ["O", 0.9257, 0.9308, 0.7876], ["O", 0.5026, 0.9851, 0.9625]]}, "definitions": "The barrier for holes is the channel's valence edge less the insulator's, and that for electrons is the insulator's conduction edge less the channel's. By our own rule, the glass's valence edge passes over one filled level for every 20 anions, which in oxides usually puts it 0.2 to 0.7 eV under the highest, and with nitrogen can put it further. Its conduction edge passes over up to as many empty levels that are spread over fewer than ten atoms.", "run_times": ["r²SCAN and HSE06 on the channel's crystal (4 atoms): 11 s on 16 vCPUs (Intel Xeon).", "melt, quench and vibrations of the glass with PET-MAD, 6 runs (108 atoms): 786 to 2,354 s each on 4 vCPUs (AMD EPYC, Intel Xeon).", "r²SCAN relaxation of the glass in the DFT code, 6 runs (108 atoms): 112 to 362 s each on 16 vCPUs (AMD EPYC, Intel Xeon).", "levels of the glass in the DFT code, once with HSE06 and twice with dielectric-dependent PBE0, 6 runs (108 atoms): 221 to 355 s each on 16 vCPUs (AMD EPYC, Intel Xeon).", "melt and quench of the insulator on the channel with PET-MAD, 10 runs (285 atoms): 1,086 to 1,793 s each on 16 vCPUs (AMD EPYC).", "r²SCAN relaxation of the stack in the DFT code, 10 runs (375 atoms): 290 to 603 s each on 16 vCPUs (AMD EPYC, Intel Xeon)."]}